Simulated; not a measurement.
{"formula": "NiPdGe", "space_group": "P4/nmm", "property": "a calculation that gave no result", "of": {"calculation": "a search for hops in a learned potential", "settings": {"ion": "Ge", "by": "vacancy"}}, "method": {"name": "a search for hops in a learned potential, for the crystal as relaxed in r²SCAN", "program": "UPET 0.3.1, and the DFT code"}, "caution": "The crystal's structure or ground state is in some doubt; see the notes after the results.", "structure": {"origin_choice": 2, "cell": {"a": 3.609, "c": 6.214}, "sites": [["Ni", "2a", 0.75, 0.25, 0], ["Pd", "2c", 0.25, 0.25, 0.3604], ["Ge", "2c", 0.25, 0.25, 0.7561]], "relaxed_in": "r²SCAN", "starting_structure": "a calculated one from the Materials Project"}, "ground_state": {"method": "r²SCAN", "program": "dft", "energy_above_hull_meV_per_atom": 0, "magnetic_order": "none"}, "notes_on_the_results": {"notes": ["No barrier is given for Ge by vacancies, since the lowest path that was found between Ge's own sites needs a hop of 3.61 Å, while Ni's lie 2.36 Å from them, so that a cycle of jumps through those, which isn't tried, may be lower. So DFT had no sound path to calculate. The search ran in the learned potential PET-MAD, in a supercell of 48 atoms that repeats every 9.5 Å, with the crystal's lattice held. The vacancy and its saddles were then relaxed again in a cell of 288 atoms (16.1 Å), whose energies are given. Energies are counted from the vacancy's lowest form. The hops are one of 3.61 Å along a, with its saddle at 2.01 eV; one of 4.08 Å along ⟨111⟩, at 3.29 eV; one of 3.96 Å along ⟨111⟩, at 4.66 eV in the smaller cell; one of 5.10 Å along ⟨110⟩, at 4.97 eV. A saddle that is given only for the smaller cell couldn't be followed into the larger. As the potential relaxes them, without DFT, the hops that it followed to a saddle cross the crystal in the ab plane at 2.01 eV, which fails a check and may be far off. That figure doesn't count as a value. Every barrier, place, length and energy here, but the perfect crystal's, comes from structures that the learned potential relaxed and DFT didn't. Within one search, any second potential only recalculates the energies, with no atom moved, and its figures aren't given here.", "The remaining notes are on the crystal's structure and ground state.", "Learned potentials relaxed some other structures of this formula and put them higher, and DFT didn't calculate them, so one may still be lower."]}, "run_times": {"this_calculation": ["The learned potential PET-MAD, relaxations and nudged elastic bands for a vacancy's hops, then single points of the smaller cell in PET-OMat (47 atoms, at least 4 paths, minima and saddles relaxed again with 287 atoms): 5.3 min on 16 vCPUs (Intel Xeon)."]}}